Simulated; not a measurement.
{"formula": "YbRe2O8", "space_group": "P-3m1", "property": "effective masses", "method": {"name": "r²SCAN+rVV10 without spin–orbit coupling or phonons, as the bare bands' conductivity masses, averaged over each edge's carriers at 300 K", "program": "The DFT code and BoltzTraP2 26.3.1"}, "notes": ["A carrier's mass is the harmonic mean over directions.", "The distance to the next band is the least at one k-point, among the states within 0.1 eV of the edge.", "Spin–orbit coupling on its heavy atoms can change the masses markedly.", "Values are capped at 50 mₑ. A heavier mass is only rough, and the interpolation's noise can make it far too light.", "The remaining notes are on the crystal's structure and ground state.", "r²SCAN binds trivalent Yb too weakly, by about 0.6 eV for each Yb atom beyond its usual error, and divalent YbCl₂ by 0.4, in our tests against measurement.", "r²SCAN puts ytterbium's filled 4f states too high, so the real gap may be much wider than r²SCAN's.", "With spin–orbit coupling a gap in r²SCAN+rVV10 is usually too narrow, so it needn't be nearer the real one than the gap without."], "caution": "Some of these results are doubtful; see the notes after them.", "structure": {"cell": {"a": 6.244, "c": 4.91}, "sites": [["Yb", "1a", 0, 0, 0], ["Re", "2d", "1/3", "2/3", 0.3462], ["O", "2d", "1/3", "2/3", 0.695], ["O", "6i", 0.1795, 0.8205, 0.2403]], "relaxed_in": "r²SCAN+rVV10", "starting_structure": "a calculated one from the Open Quantum Materials Database"}, "values": {"electron_mass_mₑ": 1.3, "electron_masses_by_direction_mₑ": {"in the ab plane": 1.1, "along c": 2.5}, "electron_density_of_states_mass_mₑ": 2.1, "effective_density_of_conduction_states_at_300_K_per_cm3": 7.6e+19, "conduction_bottom_at": "A", "distance_to_the_next_conduction_band_eV": 0.0, "hole_mass_mₑ": 32, "hole_masses_by_direction_mₑ": {"in the ab plane": 22, "along c": "over 50"}, "hole_density_of_states_mass_mₑ": "over 50", "valence_top_at": "M", "distance_to_the_next_valence_band_eV": 0.0}, "ground_state": {"method": "r²SCAN+rVV10", "program": "dft", "energy_above_hull_meV_per_atom": 16, "magnetic_order": "none"}, "notes_on_the_results": {"notes": ["Two bands meet at the conduction bottom, to within 5 meV.", "Holes, whose edge lies at M: 21.6 mₑ in the ab plane and 1500 along c, with a harmonic mean of 32.2. Their density-of-states mass, with all bands and valleys, is 53 mₑ. At the edge's own wavevector, the next band lies 0.01 eV lower. Among the states within 0.1 eV of the edge, that vertical distance falls to zero.", "The gap of these bands, 0.23 eV, is well under HSE06's, 1.07, so their edges may be other states than the real ones, or have other shapes.", "A check of the slopes at some points suggests that the interpolation makes the holes about 8% too light.", "r²SCAN+rVV10 puts ytterbium's filled 4f states too high, so the holes here may be theirs where a real crystal's aren't.", "The remaining notes are on the crystal's structure and ground state.", "The crystal's relaxation began in space group P-3 with 11 atoms in the primitive cell, and ended within 0.03 Å of the higher symmetry of space group P-3m1.", "Spin–orbit coupling takes the ground state's density of states at the Fermi level from 0.00 to 2.56 per eV per atom."], "on_the_method": {"known_error": "We have no test on bands as narrow as its holes', whose masses depend strongly on the functional, and whose real carriers often hop as small polarons."}}, "run_times": {"this_property": ["r²SCAN+rVV10 single point with band energies, 3 runs (11 atoms, 175 k-points): from 8 s (bands at 1 k-point) to 15 s (bands at 32 k-points) on 4 vCPUs, summing to 35 s.", "r²SCAN+rVV10 single point with band energies, 3 runs (11 atoms, 175 k-points): from 6 s (bands at 133 k-points) to 13 s (bands at 320 k-points) on 16 vCPUs (AMD EPYC), summing to 28 s.", "BoltzTraP2, band interpolation and Boltzmann transport (11 atoms, 9 bands, 178 irreducible k-points): 8 s on 4 vCPUs (Intel Xeon).", "Together these used 10 vCPU-minutes."]}}